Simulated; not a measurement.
{"formula": "Ni7Pt", "space_group": "Fm-3m", "property": "surface energy and work function", "of": {"face": "(1 1 1)", "terminations": ["Ni3Pt, with 4 Ni at 2.05 Å beneath it as cut", "4 Ni, with Ni3Pt at 2.05 Å beneath it as cut"]}, "method": {"name": "r²SCAN on a slab", "program": "dft", "known_error": "In our r²SCAN tests on four faces of Fe and Ni, work functions were 0.25 to 1.0 eV too low, and Fe's mean surface energy matched measurement; other magnets' are untested."}, "notes": ["The slab was started in the crystal's magnetic order, and no other was tried at the face.", "The surface stress is rough: in our test on one face of a metal, it went from 0.8 to 1.9 N/m with the mesh and the thickness.", "The moments are sizes, for each element's outermost atoms, however deep those lie. Each is within a sphere whose radius is about 0.4 of its atom's shortest bond, so a change in that bond at the face changes the value by that alone.", "The cut breaks 41.0 Ni–Ni (2.52 Å) and 13.7 Ni–Pt (2.52 Å) bonds per nm², for the two new faces together.", "The slab's two sides differ, so its energy and stress are their means, and any pair of numbers is in the order of the terminations.", "The slab is bare and stoichiometric. A learned potential (PET-OMat) chose its cut and starting positions, from which r²SCAN relaxed it, with its middle held. A reconstruction may have been missed, and no other thickness was tried.", "The values leave out spin–orbit coupling.", "The remaining notes are on the crystal's structure and ground state.", "r²SCAN can give a metal moments that are too large, or that the real one lacks, and can choose the wrong order."], "structure": {"cell": {"a": 7.119}, "sites": [["Ni", "4a", 0, 0, 0], ["Ni", "24d", 0, 0.25, 0.25], ["Pt", "4b", 0.5, 0.5, 0.5]], "relaxed_in": "r²SCAN", "starting_structure": "a calculated one from the Alexandria database", "slab": {"atoms": 24, "thickness_A": 12.3, "surface_cell": {"a": 5.03, "b": 5.03, "gamma": 120.0}}}, "values": {"mean_surface_energy_J_per_m2": 1.99, "work_function_eV": [4.95, 4.86], "mean_tensile_surface_stress_averaged_over_directions_N_per_m": 2.3, "outer_atoms_move_out_from_slab_middle_A": [{"Ni": -0.05, "Pt": 0.03}, {"Ni": -0.03}], "moment_within_spheres_of_topmost_atoms_μB": [{"Ni": 0.9}, {"Ni": 0.92}], "their_moment_within_spheres_in_the_crystal_μB": [{"Ni": 0.81}, {"Ni": 0.84}]}, "ground_state": {"method": "r²SCAN", "program": "dft", "energy_above_hull_meV_per_atom": 10, "magnetic_order": "ferromagnetic"}, "run_times": {"this_property": ["The learned potential PET-OMat, first guess at the structure, which DFT may not use (8 atoms): 9 s on 4 vCPUs (AMD EPYC).", "The learned potential PET-OMat, screening and relaxations of candidate slabs, 3 runs (at most 96 atoms): from 24 s (1 face) to 52 s (7 faces) on 16 vCPUs (AMD EPYC), summing to 1.8 min.", "r²SCAN relaxation in a fixed cell, 3 runs (spin-polarised, cell with vacuum): from 45 s (24 atoms, 64 k-points, 4 steps) to 5.2 min (40 atoms, 48 k-points, 4 steps) on 16 vCPUs (AMD EPYC), summing to 9.8 min.", "r²SCAN relaxation in a fixed cell (24 atoms, 64 k-points, spin-polarised, cell with vacuum, 5 steps): 5 s on one H100 GPU.", "r²SCAN single point, 5 runs (spin-polarised): from 2.7 min (8 atoms, 1,936 k-points) to 9.8 min (24 atoms, 121 k-points, cell with vacuum) on 4 vCPUs, summing to 25 min.", "r²SCAN single point, 2 runs (40 atoms, 88 k-points, spin-polarised, cell with vacuum): 3.6 to 5.2 min each on 16 vCPUs (AMD EPYC).", "Together these used 7.1 vCPU-hours and 5 s of an H100.", "These runs were for 4 cuts of its faces together."]}}